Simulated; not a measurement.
{"material": "Ni₂In₃ on Ge(001)", "family": "metallic compounds on silicon and germanium", "design": {"semiconductor": "Ge", "face": "(001)", "contact": "Ni2In3"}, "name": "Ni₂In₃ on Ge(001)", "semiconductor": "Ge", "semiconductor_face": "(001)", "contact": "Ni2In3", "contact_structure": "relaxed from COD 1538148", "contact_space_group": "P-3m1", "spin": "none, so any magnetic order is left out", "terminating_element": null, "segregated_element": null, "method": "Periodic cells of alternating semiconductor and contact, each with two interfaces and its own orientation of the contact, which takes the strain. The learned potential PET-MAD chose each cell's endings and arrangement. Our DFT code then relaxed all but the semiconductor's middle in r²SCAN (PAW, 480 eV). A barrier joins r²SCAN's Fermi level to the bulk's HSE06 band edges through the electrostatic potential in that middle, with spin–orbit coupling in the valence edge. It and the interface energy are means of the cell's two interfaces. The interface energy is against the bulk semiconductor and the strained contact, whose strain energy is the learned potential's, at the chemical potentials given, which are in the middle of any range that is left free, and against the pure element for any added atoms. That with no reservoir has each cell at the potentials that favour it least, of those that the two crystals allow. A relaxation has settled once its forces are under 0.12 eV/Å and the next step promises under 0.03 eV, or once they are under 0.35 eV/Å and two steps have gained under 0.03 eV.", "check_against_measurements": {"summary": "This method failed its comparison with measurements on such contacts. Against published barriers of 12 compound contacts on Si and Ge, half of them sputtered nitrides and most with one reading, it was 0.30 eV off (root mean square). The difference between two contacts was 0.36 eV off, which is worse than the 0.26 eV of predicting none, and had the right sign in only 7 of 18 pairs that differ by 0.2 eV or more. Three of the nitrides, including the worst miss, had an amorphous layer at the interface, which the calculation lacks, but it fails without them too. SiGe and interface energies are unchecked. So these values are this method's, and aren't known to be a real contact's.", "properties": {}}, "known_limit": "In the comparison with measurements, six of the seven contacts on Ge whose electron barriers were calculated under 0.35 eV measure 0.49 to 0.60 eV. So a low calculated electron barrier on Ge, or a high one for holes, is probably not a real contact's.", "notes": ["every interface is clean and at 0 K; the search lets the outer 3 to 4 Å of each crystal mix, which for a reactive metal can take up most or all of the contact, as that may be only 11 Å thick", "the search is short and can miss the lowest arrangement, and the barriers have no image lowering or band bending", "the k-mesh is shifted to leave out the zone's centre, so states at a band's very edge aren't sampled; a negative barrier means that the Fermi level lies in the band, and its size is rough", "VASP supplied the band edges' small steps from the k-mesh to the true extrema, and the spin–orbit shift"], "caution": "Some of these results are doubtful; see the notes after them.", "electron_barrier_eV": 0.63, "hole_barrier_eV": 0.03, "hse06_band_gap_eV": 0.65, "interface_energy_J_per_m2": 0.83, "interface_energy_with_no_reservoir_J_per_m2": 0.85, "values_are": "means over the cells", "cells_without_a_result": 0, "barrier_standard_error_eV": 0.1, "barrier_standard_error_is": "from the 0.14 eV by which such a contact's cells usually scatter", "chemical_potentials_against_the_elements_eV": {"Ge": 0.0, "Ni": -0.28, "In": -0.19}, "cells": [{"contact_face": "(01-11)", "contact_strains_percent": [-2.5, -3.5], "area_angstrom2": 80.5, "formula": "Ge78In33Ni23", "electron_barrier_eV": 0.61, "hole_barrier_eV": 0.05, "interface_energy_J_per_m2": 0.83, "k_mesh": [4, 4, 1], "largest_force_eV_per_angstrom": 0.064, "relaxation_settled": true, "thickest_mixed_layer_angstrom": 1.2, "contact_atoms": 56, "contact_atoms_over_3.6_angstrom_from_the_semiconductors": 31, "structure_from_the_learned_potential": {"lattice_angstrom": [[4.013, 8.027, 0.0], [-8.027, 4.013, 0.0], [1.583, 0.202, 34.04]], "species": ["Ni", "Ni", "Ni", "In", "In", "In", "In", "In", "In", "Ni", "Ni", "Ni", "In", "In", "In", "Ni", "Ni", "Ge", "Ge", "Ge", "Ge", "Ge", "Ge", "Ge", "Ge", "Ge", "Ge", "Ge", "Ge", "Ge", "Ge", "Ge", "Ge", "Ge", "Ge", "Ge", "Ge", "Ge", "Ge", "Ge", "Ge", "Ge", "Ge", "Ge", "Ge", "Ge", "Ge", "Ge", "Ge", "Ge", "Ge", "Ge", "Ge", "Ge", "Ge", "Ge", "Ge", "Ge", "Ge", "Ge", "Ge", "Ge", "Ge", "Ge", "Ge", "Ge", "Ge", "Ge", "Ge", "Ge", "Ge", "Ge", "Ge", "Ge", "Ge", "Ge", "Ge", "Ge", "Ge", "Ge", "Ge", "Ge", "Ge", "Ge", "Ge", "Ge", "Ge", "Ge", "Ge", "Ge", "Ge", "Ge", "In", "Ge", "Ge", "In", "In", "Ge", "Ni", "Ni", "Ni", "In", "In", "In", "Ni", "Ni", "Ni", "In", "In", "In", "In", "In", "In", "Ni", "Ni", "Ni", "In", "In", "In", "Ni", "Ni", "Ni", "In", "In", "In", "In", "In", "In", "Ni", "Ni", "Ni", "In", "In", "In"], "cartesian_positions_angstrom": [[1.152, 4.396, -15.376], [-2.847, 9.853, -15.358], [-2.819, 3.062, -15.346], [-5.29, 3.967, -15.07], [2.629, 6.54, -14.998], [-1.376, 5.284, -14.968], [-2.222, 7.901, -13.893], [1.86, 9.042, -13.86], [-6.118, 6.412, -13.83], [-0.668, 3.139, -13.54], [-0.648, 10.045, -13.505], [-4.713, 8.666, -13.324], [-3.115, 11.07, -12.901], [-3.098, 3.96, -12.752], [0.73, 5.027, -12.736], [-1.761, 6.048, -12.24], [2.296, 6.945, -12.151], [-0.008, 7.757, -12.139], [-4.083, 6.739, -11.822], [-0.191, 1.686, -11.707], [-0.218, 9.984, -11.153], [-4.324, 9.331, -11.05], [-6.071, 6.054, -10.232], [-1.27, 6.036, -9.986], [-2.019, 1.983, -9.956], [1.448, 6.163, -9.896], [-2.215, 9.969, -9.79], [1.961, 4.001, -8.648], [-6.047, 4.102, -8.622], [-1.91, 4.044, -8.597], [-1.929, 7.936, -8.468], [1.976, 8.074, -8.44], [-3.989, 4.052, -7.206], [-4.034, 7.978, -7.178], [-8.004, 4.028, -7.109], [0.023, 3.977, -7.094], [0.01, 8.074, -6.994], [-0.001, 10.111, -5.673], [-4.023, 6.016, -5.703], [-4.006, 10.002, -5.72], [0.002, 1.997, -5.662], [0.007, 6.005, -5.669], [2.007, 6.02, -4.257], [-2.007, 2.007, -4.257], [-2.007, 6.02, -4.257], [-2.007, 10.033, -4.257], [-6.02, 6.02, -4.257], [2.007, 8.027, -2.838], [-2.007, 4.013, -2.838], [-2.007, 8.027, -2.838], [-6.02, 4.013, -2.838], [-6.02, 8.027, -2.838], [-4.013, 8.027, -1.419], [0.0, 0.0, -1.419], [0.0, 4.013, -1.419], [0.0, 8.027, -1.419], [-4.013, 4.013, -1.419], [-4.013, 10.033, 0.0], [0.0, 2.007, 0.0], [0.0, 6.02, 0.0], [0.0, 10.033, 0.0], [-4.013, 6.02, 0.0], [-2.007, 6.02, 1.419], [-2.007, 10.033, 1.419], [-6.02, 6.02, 1.419], [2.007, 6.02, 1.419], [-2.007, 2.007, 1.419], [-2.007, 8.027, 2.838], [-6.02, 4.013, 2.838], [-6.02, 8.027, 2.838], [2.007, 8.027, 2.838], [-2.007, 4.013, 2.838], [0.0, 4.013, 4.257], [0.0, 8.027, 4.257], [-4.013, 4.013, 4.257], [-4.013, 8.027, 4.257], [0.0, 0.0, 4.257], [0.053, 6.055, 5.79], [0.072, 10.014, 5.659], [-4.084, 6.031, 5.643], [-4.042, 10.03, 5.718], [-0.019, 1.991, 5.649], [-1.944, 9.949, 7.011], [-2.111, 6.194, 7.046], [-6.091, 5.946, 7.079], [-1.954, 2.108, 7.126], [2.098, 6.076, 7.425], [-1.981, 4.216, 8.4], [-5.918, 3.889, 8.407], [-2.382, 8.105, 8.605], [-6.074, 7.808, 8.687], [1.885, 8.484, 8.955], [-3.896, 10.791, 9.703], [-0.05, 4.936, 9.776], [-3.892, 3.815, 9.856], [-0.365, 7.69, 10.373], [-4.474, 6.459, 10.568], [-0.534, 1.225, 10.907], [-2.96, 8.551, 10.867], [1.01, 3.206, 11.018], [-2.999, 1.85, 11.05], [-5.392, 9.14, 11.744], [-1.434, 10.376, 11.774], [-1.441, 3.706, 11.839], [0.15, 5.707, 12.148], [-3.877, 4.393, 12.23], [-3.895, 11.231, 12.311], [-2.322, 6.661, 12.634], [-6.331, 5.324, 12.682], [1.584, 7.962, 12.701], [-3.224, 9.172, 13.866], [0.813, 3.828, 13.881], [-3.248, 2.474, 13.921], [2.303, 6.014, 14.24], [-5.744, 3.348, 14.232], [-1.725, 4.68, 14.238], [-0.139, 6.616, 14.809], [3.866, 7.971, 14.855], [-4.144, 5.299, 14.821], [-2.554, 7.221, 15.471], [1.433, 8.537, 15.491], [-6.57, 5.877, 15.473], [-5.073, 8.08, 15.88], [-1.095, 9.417, 15.895], [-1.066, 2.707, 15.883], [2.076, 6.555, 17.023], [-5.927, 3.906, 17.007], [-1.869, 5.232, 16.979], [-0.419, 7.424, 17.375], [-0.412, 0.714, 17.407], [-4.393, 6.104, 17.376], [-2.839, 8.056, 18.036], [1.168, 9.37, 18.013], [1.181, 2.665, 17.988]]}, "structure_relaxed_in_r2scan": {"lattice_angstrom": [[4.013, 8.027, 0.0], [-8.027, 4.013, 0.0], [1.581, 0.166, 34.045]], "species": ["Ni", "Ni", "Ni", "In", "In", "In", "In", "In", "In", "Ni", "Ni", "Ni", "In", "In", "In", "Ni", "Ni", "Ge", "Ge", "Ge", "Ge", "Ge", "Ge", "Ge", "Ge", "Ge", "Ge", "Ge", "Ge", "Ge", "Ge", "Ge", "Ge", "Ge", "Ge", "Ge", "Ge", "Ge", "Ge", "Ge", "Ge", "Ge", "Ge", "Ge", "Ge", "Ge", "Ge", "Ge", "Ge", "Ge", "Ge", "Ge", "Ge", "Ge", "Ge", "Ge", "Ge", "Ge", "Ge", "Ge", "Ge", "Ge", "Ge", "Ge", "Ge", "Ge", "Ge", "Ge", "Ge", "Ge", "Ge", "Ge", "Ge", "Ge", "Ge", "Ge", "Ge", "Ge", "Ge", "Ge", "Ge", "Ge", "Ge", "Ge", "Ge", "Ge", "Ge", "Ge", "Ge", "Ge", "Ge", "Ge", "In", "Ge", "Ge", "In", "In", "Ge", "Ni", "Ni", "Ni", "In", "In", "In", "Ni", "Ni", "Ni", "In", "In", "In", "In", "In", "In", "Ni", "Ni", "Ni", "In", "In", "In", "Ni", "Ni", "Ni", "In", "In", "In", "In", "In", "In", "Ni", "Ni", "Ni", "In", "In", "In"], "cartesian_positions_angstrom": [[1.152, 4.402, -15.354], [-2.847, 9.872, -15.304], [-2.83, 3.074, -15.349], [-5.296, 3.997, -15.042], [2.631, 6.567, -14.981], [-1.385, 5.286, -14.962], [-2.216, 7.897, -13.872], [1.815, 9.045, -13.849], [-6.109, 6.421, -13.791], [-0.663, 3.108, -13.535], [-0.669, 10.062, -13.506], [-4.711, 8.677, -13.348], [-3.106, 11.078, -12.835], [-3.07, 3.94, -12.746], [0.714, 5.024, -12.719], [-1.764, 6.041, -12.234], [2.298, 6.929, -12.131], [-0.023, 7.747, -12.084], [-4.082, 6.753, -11.787], [-0.212, 1.616, -11.695], [-0.225, 9.968, -11.135], [-4.34, 9.274, -11.027], [-6.084, 6.035, -10.225], [-1.278, 6.023, -9.97], [-2.019, 1.985, -9.94], [1.441, 6.156, -9.872], [-2.227, 9.966, -9.776], [1.962, 3.986, -8.631], [-6.049, 4.096, -8.6], [-1.906, 4.044, -8.576], [-1.949, 7.915, -8.468], [1.974, 8.072, -8.427], [-3.992, 4.038, -7.194], [-4.04, 7.972, -7.161], [-8.01, 4.038, -7.094], [0.027, 3.984, -7.077], [-0.006, 8.072, -7.0], [0.0, 10.1, -5.671], [-4.025, 6.002, -5.697], [-4.005, 10.008, -5.718], [0.004, 2.0, -5.65], [0.007, 6.009, -5.666], [2.007, 6.02, -4.257], [-2.007, 2.007, -4.257], [-2.007, 6.02, -4.257], [-2.007, 10.033, -4.257], [-6.02, 6.02, -4.257], [2.007, 8.027, -2.838], [-2.007, 4.013, -2.838], [-2.007, 8.027, -2.838], [-6.02, 4.013, -2.838], [-6.02, 8.027, -2.838], [-4.013, 8.027, -1.419], [0.0, 0.0, -1.419], [0.0, 4.013, -1.419], [0.0, 8.027, -1.419], [-4.013, 4.013, -1.419], [-4.013, 10.033, 0.0], [0.0, 2.007, 0.0], [0.0, 6.02, 0.0], [0.0, 10.033, 0.0], [-4.013, 6.02, 0.0], [-2.007, 6.02, 1.419], [-2.007, 10.033, 1.419], [-6.02, 6.02, 1.419], [2.007, 6.02, 1.419], [-2.007, 2.007, 1.419], [-2.007, 8.027, 2.838], [-6.02, 4.013, 2.838], [-6.02, 8.027, 2.838], [2.007, 8.027, 2.838], [-2.007, 4.013, 2.838], [0.0, 4.013, 4.257], [0.0, 8.027, 4.257], [-4.013, 4.013, 4.257], [-4.013, 8.027, 4.257], [0.0, 0.0, 4.257], [0.04, 6.054, 5.768], [0.077, 10.02, 5.651], [-4.072, 6.037, 5.642], [-4.033, 10.036, 5.704], [-0.017, 1.992, 5.64], [-1.936, 9.977, 6.988], [-2.097, 6.187, 7.048], [-6.083, 5.979, 7.062], [-1.95, 2.082, 7.122], [2.081, 6.076, 7.377], [-2.002, 4.197, 8.402], [-5.918, 3.926, 8.396], [-2.332, 8.115, 8.58], [-6.148, 7.845, 8.695], [1.902, 8.419, 8.931], [-3.839, 10.801, 9.719], [-0.086, 4.956, 9.772], [-3.911, 3.82, 9.861], [-0.362, 7.678, 10.367], [-4.467, 6.439, 10.525], [-0.544, 1.208, 10.906], [-2.97, 8.542, 10.818], [1.034, 3.205, 10.998], [-3.002, 1.844, 11.05], [-5.384, 9.133, 11.742], [-1.434, 10.351, 11.78], [-1.446, 3.702, 11.814], [0.141, 5.704, 12.146], [-3.876, 4.393, 12.259], [-3.897, 11.228, 12.347], [-2.344, 6.674, 12.62], [-6.319, 5.323, 12.645], [1.578, 7.96, 12.697], [-3.227, 9.165, 13.881], [0.805, 3.808, 13.874], [-3.256, 2.456, 13.92], [2.298, 6.012, 14.222], [-5.753, 3.356, 14.215], [-1.745, 4.675, 14.219], [-0.148, 6.598, 14.804], [3.86, 7.967, 14.868], [-4.156, 5.304, 14.817], [-2.564, 7.228, 15.499], [1.418, 8.519, 15.523], [-6.578, 5.869, 15.512], [-5.086, 8.076, 15.89], [-1.098, 9.414, 15.906], [-1.078, 2.704, 15.882], [2.076, 6.538, 17.051], [-5.92, 3.89, 17.034], [-1.886, 5.216, 16.988], [-0.419, 7.39, 17.347], [-0.423, 0.698, 17.394], [-4.401, 6.091, 17.37], [-2.832, 8.041, 18.061], [1.154, 9.353, 18.035], [1.171, 2.64, 18.015]]}}, {"contact_face": "(10-10)", "contact_strains_percent": [6.5, -2.1], "area_angstrom2": 96.6, "formula": "Ge106In41Ni27", "electron_barrier_eV": 0.65, "hole_barrier_eV": 0.0, "interface_energy_J_per_m2": 0.83, "k_mesh": [4, 4, 1], "largest_force_eV_per_angstrom": 0.033, "relaxation_settled": true, "thickest_mixed_layer_angstrom": 0.0, "contact_atoms": 68, "contact_atoms_over_3.6_angstrom_from_the_semiconductors": 41, "structure_from_the_learned_potential": {"lattice_angstrom": [[4.013, 8.027, 0.0], [-8.027, 8.027, 0.0], [-2.375, -3.462, 38.207]], "species": ["In", "In", "In", "In", "Ni", "Ni", "Ni", "Ni", "In", "In", "In", "In", "Ni", "Ni", "In", "In", "Ni", "In", "In", "In", "Ge", "Ge", "Ge", "Ge", "Ge", "Ge", "Ge", "Ge", "Ge", "Ge", "Ge", "Ge", "Ge", "Ge", "Ge", "Ge", "Ge", "Ge", "Ge", "Ge", "Ge", "Ge", "Ge", "Ge", "Ge", "Ge", "Ge", "Ge", "Ge", "Ge", "Ge", "Ge", "Ge", "Ge", "Ge", "Ge", "Ge", "Ge", "Ge", "Ge", "Ge", "Ge", "Ge", "Ge", "Ge", "Ge", "Ge", "Ge", "Ge", "Ge", "Ge", "Ge", "Ge", "Ge", "Ge", "Ge", "Ge", "Ge", "Ge", "Ge", "Ge", "Ge", "Ge", "Ge", "Ge", "Ge", "Ge", "Ge", "Ge", "Ge", "Ge", "Ge", "Ge", "Ge", "Ge", "Ge", "Ge", "Ge", "Ge", "Ge", "Ge", "Ge", "Ge", "Ge", "Ge", "Ge", "Ge", "Ge", "Ge", "Ge", "Ge", "Ge", "Ge", "Ge", "Ge", "Ge", "Ge", "Ge", "Ge", "Ge", "Ge", "Ge", "Ge", "Ge", "Ge", "Ge", "In", "Ni", "Ni", "In", "Ni", "Ni", "In", "In", "Ni", "Ni", "In", "Ni", "In", "Ni", "In", "In", "In", "In", "In", "In", "Ni", "Ni", "Ni", "Ni", "In", "In", "In", "In", "In", "In", "In", "In", "Ni", "Ni", "Ni", "Ni", "In", "In", "In", "In", "Ni", "Ni", "Ni", "Ni", "In", "In", "In", "In"], "cartesian_positions_angstrom": [[-3.899, 9.919, -15.922], [-1.91, 13.977, -15.804], [-0.88, 3.861, -15.694], [1.084, 7.865, -15.643], [-1.361, 8.811, -15.663], [-4.415, 14.981, -15.624], [-3.371, 4.802, -15.59], [-6.349, 11.031, -15.568], [-6.693, 8.706, -14.576], [-4.563, 12.66, -14.39], [0.373, 10.522, -14.327], [-1.711, 6.447, -14.341], [-4.876, 10.303, -13.483], [-3.091, 14.443, -13.389], [-2.493, 9.254, -13.342], [-4.741, 4.992, -13.308], [-0.043, 8.156, -13.135], [0.728, 3.758, -13.138], [2.697, 7.772, -13.048], [-5.196, 8.059, -12.206], [0.142, 6.21, -11.784], [-0.132, 1.823, -11.51], [-0.012, 9.793, -11.494], [-4.093, 10.938, -11.38], [-3.781, 13.563, -11.346], [-3.972, 6.026, -11.057], [2.069, 6.028, -10.116], [-1.773, 6.05, -10.054], [-2.046, 10.147, -10.062], [-6.105, 10.0, -10.021], [1.973, 10.093, -10.007], [-1.978, 13.972, -9.696], [-1.99, 8.078, -8.638], [2.029, 8.034, -8.612], [1.938, 4.037, -8.596], [-1.977, 4.064, -8.563], [-6.022, 8.057, -8.46], [-1.964, 11.956, -8.388], [0.013, 8.046, -7.172], [-3.968, 8.032, -7.121], [-4.066, 12.014, -7.121], [-0.007, 4.025, -7.103], [3.986, 8.044, -7.095], [-3.949, 4.011, -7.062], [-0.006, 2.019, -5.673], [-0.005, 6.048, -5.7], [0.022, 10.014, -5.68], [-4.003, 6.033, -5.674], [-4.019, 10.027, -5.678], [-4.023, 14.037, -5.693], [-6.02, 6.02, -4.257], [-6.02, 10.033, -4.257], [2.007, 6.02, -4.257], [-2.007, 2.007, -4.257], [-2.007, 6.02, -4.257], [-2.007, 10.033, -4.257], [-6.02, 8.027, -2.838], [-6.02, 12.04, -2.838], [2.007, 8.027, -2.838], [-2.007, 4.013, -2.838], [-2.007, 8.027, -2.838], [-2.007, 12.04, -2.838], [-4.013, 4.013, -1.419], [-4.013, 8.027, -1.419], [-4.013, 12.04, -1.419], [-8.027, 8.027, -1.419], [0.0, 4.013, -1.419], [0.0, 8.027, -1.419], [-4.013, 6.02, 0.0], [-4.013, 10.033, 0.0], [-4.013, 14.047, 0.0], [0.0, 2.007, 0.0], [0.0, 6.02, 0.0], [0.0, 10.033, 0.0], [-2.007, 2.007, 1.419], [-2.007, 6.02, 1.419], [-2.007, 10.033, 1.419], [-6.02, 6.02, 1.419], [-6.02, 10.033, 1.419], [2.007, 6.02, 1.419], [-2.007, 4.013, 2.838], [-2.007, 8.027, 2.838], [-2.007, 12.04, 2.838], [-6.02, 8.027, 2.838], [-6.02, 12.04, 2.838], [2.007, 8.027, 2.838], [-8.027, 8.027, 4.257], [0.0, 4.013, 4.257], [0.0, 8.027, 4.257], [-4.013, 4.013, 4.257], [-4.013, 8.027, 4.257], [-4.013, 12.04, 4.257], [-0.001, 2.013, 5.693], [0.032, 6.027, 5.705], [0.022, 10.013, 5.673], [-4.006, 6.036, 5.683], [-4.083, 10.021, 5.681], [-4.019, 14.051, 5.667], [-2.035, 9.919, 6.997], [-2.026, 14.056, 7.077], [-1.992, 6.035, 7.108], [2.024, 10.009, 7.136], [2.05, 6.064, 7.161], [-6.069, 10.098, 7.194], [-2.011, 11.927, 8.308], [-2.007, 4.023, 8.5], [-6.144, 8.021, 8.552], [-1.997, 8.02, 8.582], [2.038, 8.042, 8.655], [1.997, 4.121, 8.676], [-0.076, 11.876, 9.764], [-3.844, 11.873, 9.886], [-4.124, 7.917, 9.883], [-0.111, 4.283, 10.046], [0.033, 8.11, 10.085], [-0.008, 0.155, 10.188], [-4.562, 5.822, 11.079], [-3.873, 9.859, 11.323], [0.222, 2.3, 11.377], [0.211, 10.15, 11.523], [-0.409, 6.222, 11.606], [-2.885, 13.123, 11.763], [-3.838, 15.218, 12.567], [-1.824, 9.188, 12.651], [-5.726, 10.781, 12.707], [-2.93, 5.239, 12.796], [1.372, 5.792, 13.508], [-1.555, 6.997, 13.612], [0.738, 11.082, 13.653], [-0.998, 1.851, 13.684], [-4.298, 12.798, 13.727], [-6.531, 8.762, 13.827], [-4.126, 7.712, 13.901], [-1.779, 11.797, 13.913], [3.195, 7.414, 14.72], [1.384, 3.389, 14.869], [0.641, 8.394, 14.863], [-1.774, 9.393, 15.0], [-1.128, 4.476, 15.021], [-3.679, 5.36, 15.058], [-2.405, 14.371, 15.174], [-4.244, 10.418, 15.181], [-5.139, 13.208, 16.226], [0.06, 11.1, 16.266], [-2.059, 7.137, 16.274], [-7.171, 9.196, 16.26], [-0.337, 8.845, 17.46], [-2.309, 4.839, 17.487], [-3.386, 14.924, 17.53], [-5.355, 10.898, 17.519], [2.167, 7.859, 17.44], [0.218, 3.85, 17.567], [-4.779, 5.828, 17.584], [-2.775, 9.85, 17.634], [-2.274, 2.409, 18.774], [-0.284, 6.459, 18.743], [-5.301, 8.452, 18.742], [-3.273, 12.497, 18.71], [0.253, 1.427, 18.768], [2.264, 5.447, 18.758], [-2.754, 7.433, 18.819], [-0.735, 11.431, 18.786], [-2.998, 5.123, 20.032], [-0.994, 9.133, 20.039], [-6.082, 11.178, 20.018], [-4.159, 15.241, 20.023], [0.684, 10.86, 21.264], [-1.308, 6.876, 21.316], [-6.331, 8.884, 21.218], [-4.319, 12.892, 21.119], [-0.763, 1.885, 21.296], [1.175, 5.835, 21.24], [-3.777, 7.843, 21.303], [-1.782, 11.822, 21.276]]}, "structure_relaxed_in_r2scan": {"lattice_angstrom": [[4.013, 8.027, 0.0], [-8.027, 8.027, 0.0], [-2.361, -3.469, 38.178]], "species": ["In", "In", "In", "In", "Ni", "Ni", "Ni", "Ni", "In", "In", "In", "In", "Ni", "Ni", "In", "In", "Ni", "In", "In", "In", "Ge", "Ge", "Ge", "Ge", "Ge", "Ge", "Ge", "Ge", "Ge", "Ge", "Ge", "Ge", "Ge", "Ge", "Ge", "Ge", "Ge", "Ge", "Ge", "Ge", "Ge", "Ge", "Ge", "Ge", "Ge", "Ge", "Ge", "Ge", "Ge", "Ge", "Ge", "Ge", "Ge", "Ge", "Ge", "Ge", "Ge", "Ge", "Ge", "Ge", "Ge", "Ge", "Ge", "Ge", "Ge", "Ge", "Ge", "Ge", "Ge", "Ge", "Ge", "Ge", "Ge", "Ge", "Ge", "Ge", "Ge", "Ge", "Ge", "Ge", "Ge", "Ge", "Ge", "Ge", "Ge", "Ge", "Ge", "Ge", "Ge", "Ge", "Ge", "Ge", "Ge", "Ge", "Ge", "Ge", "Ge", "Ge", "Ge", "Ge", "Ge", "Ge", "Ge", "Ge", "Ge", "Ge", "Ge", "Ge", "Ge", "Ge", "Ge", "Ge", "Ge", "Ge", "Ge", "Ge", "Ge", "Ge", "Ge", "Ge", "Ge", "Ge", "Ge", "Ge", "Ge", "Ge", "In", "Ni", "Ni", "In", "Ni", "Ni", "In", "In", "Ni", "Ni", "In", "Ni", "In", "Ni", "In", "In", "In", "In", "In", "In", "Ni", "Ni", "Ni", "Ni", "In", "In", "In", "In", "In", "In", "In", "In", "Ni", "Ni", "Ni", "Ni", "In", "In", "In", "In", "Ni", "Ni", "Ni", "Ni", "In", "In", "In", "In"], "cartesian_positions_angstrom": [[-3.913, 9.924, -15.914], [-1.92, 13.984, -15.787], [-0.9, 3.873, -15.702], [1.063, 7.88, -15.626], [-1.392, 8.82, -15.675], [-4.415, 14.984, -15.642], [-3.387, 4.818, -15.58], [-6.355, 11.069, -15.534], [-6.678, 8.712, -14.581], [-4.568, 12.671, -14.355], [0.368, 10.521, -14.308], [-1.727, 6.475, -14.348], [-4.871, 10.297, -13.467], [-3.109, 14.465, -13.382], [-2.472, 9.295, -13.33], [-4.799, 4.977, -13.286], [-0.025, 8.15, -13.12], [0.728, 3.755, -13.113], [2.695, 7.796, -13.072], [-5.178, 8.025, -12.232], [0.138, 6.206, -11.726], [-0.158, 1.822, -11.489], [-0.028, 9.701, -11.414], [-4.064, 10.947, -11.356], [-3.78, 13.562, -11.316], [-3.954, 6.027, -11.057], [2.083, 6.007, -10.096], [-1.77, 6.036, -10.027], [-2.051, 10.144, -10.02], [-6.102, 9.985, -10.026], [1.966, 10.065, -9.965], [-1.969, 13.978, -9.687], [-1.992, 8.061, -8.61], [2.018, 8.006, -8.582], [1.936, 4.024, -8.583], [-1.987, 4.049, -8.543], [-6.019, 8.051, -8.452], [-1.962, 11.965, -8.37], [0.007, 8.042, -7.152], [-3.972, 8.029, -7.112], [-4.064, 12.009, -7.116], [-0.013, 4.005, -7.093], [3.988, 8.043, -7.09], [-3.951, 4.013, -7.046], [-0.005, 2.009, -5.665], [-0.005, 6.038, -5.696], [0.023, 10.014, -5.672], [-4.006, 6.034, -5.668], [-4.017, 10.023, -5.674], [-4.025, 14.036, -5.692], [-6.02, 6.02, -4.257], [-6.02, 10.033, -4.257], [2.007, 6.02, -4.257], [-2.007, 2.007, -4.257], [-2.007, 6.02, -4.257], [-2.007, 10.033, -4.257], [-6.02, 8.027, -2.838], [-6.02, 12.04, -2.838], [2.007, 8.027, -2.838], [-2.007, 4.013, -2.838], [-2.007, 8.027, -2.838], [-2.007, 12.04, -2.838], [-4.013, 4.013, -1.419], [-4.013, 8.027, -1.419], [-4.013, 12.04, -1.419], [-8.027, 8.027, -1.419], [0.0, 4.013, -1.419], [0.0, 8.027, -1.419], [-4.013, 6.02, 0.0], [-4.013, 10.033, 0.0], [-4.013, 14.047, 0.0], [0.0, 2.007, 0.0], [0.0, 6.02, 0.0], [0.0, 10.033, 0.0], [-2.007, 2.007, 1.419], [-2.007, 6.02, 1.419], [-2.007, 10.033, 1.419], [-6.02, 6.02, 1.419], [-6.02, 10.033, 1.419], [2.007, 6.02, 1.419], [-2.007, 4.013, 2.838], [-2.007, 8.027, 2.838], [-2.007, 12.04, 2.838], [-6.02, 8.027, 2.838], [-6.02, 12.04, 2.838], [2.007, 8.027, 2.838], [-8.027, 8.027, 4.257], [0.0, 4.013, 4.257], [0.0, 8.027, 4.257], [-4.013, 4.013, 4.257], [-4.013, 8.027, 4.257], [-4.013, 12.04, 4.257], [-0.006, 2.012, 5.69], [0.028, 6.026, 5.703], [0.017, 10.014, 5.67], [-4.005, 6.037, 5.679], [-4.087, 10.021, 5.679], [-4.018, 14.048, 5.662], [-2.041, 9.925, 6.994], [-2.023, 14.055, 7.066], [-1.992, 6.044, 7.105], [2.018, 10.014, 7.126], [2.05, 6.056, 7.146], [-6.077, 10.088, 7.193], [-2.017, 11.936, 8.296], [-2.016, 4.028, 8.488], [-6.142, 8.012, 8.541], [-1.994, 8.029, 8.577], [2.036, 8.041, 8.624], [1.995, 4.118, 8.667], [-0.083, 11.883, 9.754], [-3.845, 11.881, 9.886], [-4.119, 7.94, 9.882], [-0.12, 4.289, 10.033], [0.038, 8.12, 10.064], [-0.015, 0.164, 10.166], [-4.537, 5.84, 11.075], [-3.895, 9.879, 11.339], [0.244, 2.31, 11.35], [0.164, 10.15, 11.516], [-0.411, 6.228, 11.587], [-2.849, 13.153, 11.741], [-3.846, 15.212, 12.556], [-1.838, 9.164, 12.647], [-5.738, 10.841, 12.725], [-2.922, 5.216, 12.788], [1.398, 5.785, 13.474], [-1.554, 6.974, 13.614], [0.765, 11.075, 13.656], [-0.96, 1.86, 13.678], [-4.271, 12.811, 13.733], [-6.524, 8.757, 13.846], [-4.152, 7.686, 13.813], [-1.766, 11.8, 13.864], [3.207, 7.423, 14.721], [1.377, 3.394, 14.895], [0.641, 8.4, 14.831], [-1.765, 9.413, 15.006], [-1.129, 4.487, 15.017], [-3.69, 5.368, 15.055], [-2.4, 14.351, 15.163], [-4.248, 10.398, 15.147], [-5.11, 13.197, 16.204], [0.06, 11.101, 16.24], [-2.064, 7.141, 16.252], [-7.166, 9.208, 16.259], [-0.361, 8.858, 17.457], [-2.308, 4.835, 17.496], [-3.405, 14.941, 17.506], [-5.337, 10.906, 17.518], [2.155, 7.855, 17.406], [0.236, 3.862, 17.554], [-4.771, 5.838, 17.565], [-2.792, 9.855, 17.616], [-2.27, 2.4, 18.749], [-0.283, 6.47, 18.723], [-5.312, 8.446, 18.733], [-3.261, 12.509, 18.681], [0.259, 1.44, 18.766], [2.271, 5.457, 18.734], [-2.757, 7.437, 18.794], [-0.726, 11.441, 18.756], [-2.985, 5.128, 20.017], [-0.998, 9.146, 20.03], [-6.068, 11.176, 19.996], [-4.153, 15.251, 20.008], [0.692, 10.87, 21.236], [-1.296, 6.882, 21.309], [-6.344, 8.893, 21.239], [-4.318, 12.892, 21.081], [-0.759, 1.9, 21.282], [1.177, 5.826, 21.227], [-3.76, 7.851, 21.287], [-1.783, 11.83, 21.259]]}}], "notes_on_the_results": {"notes": ["at hole barriers under 0.02 eV the Fermi level is inside r²SCAN's own valence band, whose holes may hold the barrier up"]}, "run_times": ["structure search with the learned potential PET-MAD, 3 runs (134 to 174 atoms): 474 to 714 s each on 16 vCPUs (AMD EPYC, Intel Xeon).", "r²SCAN relaxation in our DFT code, 2 runs (134 to 174 atoms): 167 to 268 s each on 16 vCPUs (AMD EPYC).", "r²SCAN single point in our DFT code (134 atoms): 1,010 s on 16 vCPUs (AMD EPYC).", "r²SCAN single point in our DFT code (174 atoms): 580 s on 60 vCPUs (Intel Xeon)."]}